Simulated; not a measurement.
{"formula": "Hf2ZrRu3", "space_group": "P-3m1", "property": "Mössbauer parameters", "of": {"nucleus": "99Ru"}, "method": {"name": "r²SCAN", "program": "dft", "known_error": "In our tests its isomer shifts missed 11 measured ones by 0.06 mm/s on average, of a range of 1.9."}, "notes": ["The parameters are for atoms at rest. Velocities are for the γ ray of 89.4 keV. The coupling is eQVzz, for the excited level's tabulated quadrupole moment Q of +231 mb (Stone, IAEA, INDC(NDS)-0833, 2021). A site's number counts its element's sites in the structure's order.", "The isomer shift is against Ru metal, from the density at the nucleus by a straight line that is fitted to the measured shifts of 11 sites. Four of those are complex ions, which we calculated in salts of our own choice. We haven't compared this nucleus's calculated couplings with measured ones.", "Spin–orbit coupling is left out, which can move the gradients at and beside Hf. In our tests it moved some heavy elements' by next to nothing, and Bi's in Bi₂Se₃ by over half."], "values": {"sites": {"Ru1": {"isomer_shift_mm_per_s": -0.08, "quadrupole_coupling_mm_per_s": -0.03, "Vzz_1e21_V_per_m2": -0.33, "asymmetry": 0, "Vzz_axis": "along c (towards a neighbouring Hf)"}, "Ru2": {"isomer_shift_mm_per_s": -0.07, "quadrupole_coupling_mm_per_s": -0.01, "Vzz_1e21_V_per_m2": -0.11, "asymmetry": 0, "Vzz_axis": "along c (along its bonds to Hf and Zr)"}, "Ru3": {"isomer_shift_mm_per_s": -0.09, "quadrupole_coupling_mm_per_s": 0.03, "Vzz_1e21_V_per_m2": 0.41, "asymmetry": 0, "Vzz_axis": "along c (along its bonds to Hf and Zr)"}}, "mean_isomer_shift_mm_per_s": -0.08}, "structure": {"cell": {"a": 4.58, "c": 11.223}, "sites": [["Hf", "1a", 0, 0, 0], ["Hf", "1b", 0, 0, 0.5], ["Hf", "2d", "1/3", "2/3", 0.1655], ["Zr", "2d", "1/3", "2/3", 0.6669], ["Ru", "2c", 0, 0, 0.2488], ["Ru", "2d", "1/3", "2/3", 0.4164], ["Ru", "2d", "1/3", "2/3", 0.9175]], "relaxed_in": "r²SCAN", "starting_structure": "a guess, made by putting other elements into another crystal's structure, and relaxing or resizing it with learned potentials"}, "ground_state": {"method": "r²SCAN", "program": "dft", "energy_above_hull_meV_per_atom": 0, "magnetic_order": "none"}, "notes_on_the_results": {"notes": ["By Löwdin's projections, Ru1's d orbitals hold 7.42 electrons, and dxy + dx²−y² − (dxz + dyz)/2 − dz² is 0.00, with z along the axis of Vzz; Ru2's d orbitals hold 7.42 electrons, and dxy + dx²−y² − (dxz + dyz)/2 − dz² is 0.00, with z along the axis of Vzz; Ru3's d orbitals hold 7.42 electrons, and dxy + dx²−y² − (dxz + dyz)/2 − dz² is 0.00, with z along the axis of Vzz. These counts move charge from anions to cations, so they compare only between sites with like neighbours, and to about 0.03 electron. A positive imbalance makes Vzz more positive, but uneven p orbitals, which aren't counted, often outweigh it."]}, "run_times": {"this_property": ["r²SCAN single point with electric field gradients (12 atoms, 1,125 k-points): 17 s on 16 vCPUs (AMD EPYC).", "r²SCAN single point with electric field gradients (12 atoms, 605 k-points): 29 s on 4 vCPUs (AMD EPYC).", "r²SCAN single point (12 atoms, 605 k-points): 42 s on 4 vCPUs (AMD EPYC).", "Together these used 9.3 vCPU-minutes."]}}